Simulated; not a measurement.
{"formula": "Cr2PaMoO8", "space_group": "C2", "property": "band gap", "method": {"name": "HSE06, without phonons or spin–orbit coupling", "program": "dft", "known_error": "In our tests on 44 magnetic insulators of 3d metals, HSE06 missed the measured gap, mostly an edge of absorption, by 0.7 eV on average, and was usually too wide."}, "notes": ["Spin–orbit coupling, which is left out, may narrow this gap, as it does those of UO₃'s forms by 0.4 to 1.0 eV (Wei et al., 2025).", "Without it, HSE06's gaps for four of those are 0.3 to 1.3 eV wider than the measured ones.", "An atomic sphere holds only a third to three quarters of a 4d or 5d ion's spin.", "Coordinates of k are in the reciprocal axes of the conventional cell.", "The remaining notes are on the crystal's structure and ground state.", "Few compounds of Pa have been made, so a missing competing phase is likelier than usual.", "The gap in r²SCAN+U may be too narrow, but a U on Mo or W can also open a gap in a crystal that is really a metal.", "r²SCAN+U can choose the wrong magnetic order, or give one to a crystal that really has none.", "With a U, an order of the d orbitals can distort a crystal far more than it really does."], "caution": "Some of these results are doubtful; see the notes after them.", "values": {"band_gap_eV": 1.91, "gap_type": "direct", "valence_top_at": "zone-boundary point k = (1, 0, −0.5)", "conduction_bottom_at": "zone-boundary point k = (1, 0, −0.5)", "least_direct_gap_eV": 1.91, "band_gap_with_spin_orbit_eV": null, "sizes_of_the_largest_moments_within_atomic_spheres_μB": {"Cr": 2.43, "Mo": 0.62}}, "structure": {"cell": {"a": 6.501, "b": 10.501, "c": 4.917, "beta": 129.57}, "sites": [["Cr", "2a", 0, 0, 0], ["Cr", "2b", 0, 0.1644, 0.5], ["Pa", "2a", 0, 0.4388, 0], ["Mo", "2b", 0, 0.712, 0.5], ["O", "4c", 0.1548, 0.8669, 0.8964], ["O", "4c", 0.1849, 0.2821, 0.4149], ["O", "4c", 0.2457, 0.5508, 0.5009], ["O", "4c", 0.2486, 0.1211, 0.0172]], "relaxed_in": "r²SCAN+U (U = 1 eV on Cr and 2.7 eV on Mo)", "starting_structure": "a calculated one from the Alexandria database"}, "ground_state": {"method": "r²SCAN+U", "program": "dft", "energy_above_hull_meV_per_atom": 127, "band_gap_eV": 0.95, "band_gap_with_spin_orbit_eV": 0.93, "magnetic_order": "ferromagnetic", "kind_of_order_is_decided_in_this_method": false}, "notes_on_the_results": {"notes": ["Both edges belong to the majority spin.", "HSE06 can hold up moments and open a false gap in a compound of a 4d or 5d metal that is really a metal, as many ruthenates and molybdates are.", "HSE06 with spin–orbit coupling isn't set up here for magnets. The change that the coupling makes in r²SCAN+U would leave a gap of 1.89 eV, but what it does to this partly filled shell there needn't hold in HSE06.", "The remaining notes are on the crystal's structure and ground state.", "The crystal's relaxation moved far from the starting structure.", "The crystal's relaxation began in space group I-4m2 with 12 atoms in the primitive cell, and didn't keep that symmetry.", "The magnetic order is undecided, since no other order was obtained on this structure.", "The gap depends on the order: in r²SCAN+U and on the same k-points, another state, with opposed spins and no net moment, has a gap that is 0.34 eV wider."]}, "run_times": {"this_property": ["HSE06 single point with band energies (12 atoms, 60 k-points, bands at 4 k-points, spin-polarised): 2.5 min on 16 vCPUs (Intel Xeon)."]}}